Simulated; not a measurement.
{"formula": "HgIn2S4", "space_group": "Fd-3m", "property": "effective masses", "method": {"name": "r²SCAN without spin–orbit coupling or phonons, as the bare bands' conductivity masses, averaged over each edge's carriers at 300 K", "program": "The DFT code and BoltzTraP2 26.3.1", "known_error": "In our tests against HSE06 with spin–orbit coupling, r²SCAN's mean masses were 8% off for the electrons of 12 semiconductors and 13% off for the holes of nine, which were mostly too light."}, "notes": ["The distance to the next band is the least at one k-point, among the states within 0.1 eV of the edge.", "Coordinates of k are in the reciprocal axes of the conventional cell."], "caution": "The crystal's structure or ground state is in some doubt; see the notes after the results.", "structure": {"origin_choice": 2, "cell": {"a": 10.943}, "sites": [["Hg", "8a", 0.125, 0.125, 0.125], ["In", "16d", 0.5, 0.5, 0.5], ["S", "32e", 0.2601, 0.2601, 0.2601]], "relaxed_in": "r²SCAN", "starting_structure": "a measured one from the Crystallography Open Database"}, "values": {"electron_mass_mₑ": 0.098, "electron_density_of_states_mass_mₑ": 0.093, "effective_density_of_conduction_states_at_300_K_per_cm3": 7.2e+17, "conduction_bottom_at": "Γ", "distance_to_the_next_conduction_band_eV": 0.74, "hole_mass_mₑ": 1.2, "hole_density_of_states_mass_mₑ": 7.2, "effective_density_of_valence_states_at_300_K_per_cm3": 4.8e+20, "valence_top_at": "near k = (0.56, 0.56, 0)", "distance_to_the_next_valence_band_eV": 0.0}, "ground_state": {"method": "r²SCAN", "program": "dft", "energy_above_hull_meV_per_atom": 0, "magnetic_order": "none"}, "notes_on_the_results": {"notes": ["The remaining notes are on the crystal's structure and ground state.", "Learned potentials relaxed some other structures of this formula and put them higher, and DFT didn't calculate them, so one may still be lower.", "Without spin–orbit coupling, a narrow gap in r²SCAN of a compound of Sb, Te, Hg or Tl can be too wide as well as too narrow."]}, "run_times": {"this_property": ["r²SCAN single point with band energies, 2 runs (14 atoms, 4×4×4 k-mesh): 8 s (bands at 1 k-point) and 10 s (bands at 16 k-points) on 4 vCPUs (AMD EPYC).", "r²SCAN single point with band energies, 5 runs (14 atoms, 4×4×4 k-mesh): from 10 s (bands at 92 k-points) to 18 s (bands at 320 k-points) on 16 vCPUs (AMD EPYC), summing to 66 s.", "BoltzTraP2, band interpolation and Boltzmann transport (14 atoms, 12 bands, 461 irreducible k-points): 16 s on 4 vCPUs (AMD EPYC).", "Together these used 20 vCPU-minutes."]}}